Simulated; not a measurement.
{"formula": "Ba4Sr4Cu7CoO24", "space_group": "Cm", "property": "orbital make-up of the electronic states", "method": {"name": "r²SCAN, with Löwdin's projections of the states", "program": "our DFT code", "known_error": "In our tests on 61 crystals, our DFT code and VASP agreed within 0.05 eV on a centre and 1 point on a share nine times in ten, but another choice of orbitals often changes a share by 10 to 60% of itself, and typically moves a centre by 0.1 eV, or by 0.3 for an early metal's d and 0.7 for a metal's p."}, "notes": ["Our DFT code projects the states on free atoms' orbitals, made orthogonal by Löwdin's method, and our own script averages over energy, so counts and shares are approximate.", "A shell's centre is the mean energy of the middle 80% of its filled states, over all its element's atoms, and its marks are the means around their 10% and 90% points. Its count includes its share of the bonds, so a formally empty shell has one too.", "What a shell has below the lowest energy that is counted, as in the 2s bands of N, O and F, is left out, so its count can be short.", "Energies are from the Fermi level, and states are counted down to −12 eV, or −17 for Ba 5p. A shell may have gaps between its marks, so its centre is a mean and needn't be a level. Weight in a distant band can pull a mark far out, and the centre too.", "Densities of states are of both spins, and are converged to about 5%, except beside narrow peaks and in dips. Those at the Fermi level are averaged over about 0.1 eV, so beside a steep edge they take in its tail.", "The rest of the states lies in shells that aren't named, such as most elements' outer s, or in no orbital, as between the atoms. Most metals' empty p shells aren't projected on, so their neighbours' counts and shares take in part of that weight.", "The empty d shells of Ba and Sr are projected on for the shares, and not for the counts.", "The d shells of Ba and Sr are wide enough to take in part of the neighbours' states, so their weight at the Fermi level can be too high.", "These states are calculated without spin–orbit coupling, which would split Ba 5p.", "The remaining notes are on the crystal's structure and ground state.", "Without a U, r²SCAN can turn an insulating oxide or halide with moments into a metal.", "r²SCAN can give a metal moments that are too large, or that the real one lacks, and can choose the wrong order."], "caution": "The crystal's structure or ground state is in some doubt; see the notes after the results.", "values": {"filled_shells": {"Ba 5p": {"electrons_per_atom": 5.9, "centre_eV": -9.64, "lower_mark_eV": -10.0, "upper_mark_eV": -7.2}, "Cu 3d": {"electrons_per_atom": 8.9, "centre_eV": -3.36, "lower_mark_eV": -5.0, "upper_mark_eV": -1.0}, "Co 3d": {"electrons_per_atom": 6.8, "centre_eV": -4.44, "lower_mark_eV": -6.1, "upper_mark_eV": -1.3}, "O 2p": {"electrons_per_atom": 5.0, "centre_eV": -2.1, "lower_mark_eV": -5.2, "upper_mark_eV": -0.4}}, "states_at_the_fermi_level_per_eV_per_atom": 0.52, "mean_states_per_eV_per_atom_in_ranges_from_the_fermi_level": {"−1.5 to 0 eV": 1.33, "−0.3 to 0 eV": 0.79, "0 to 0.3 eV": 0.37, "0 to 1.5 eV": 0.3}, "shares_at_the_fermi_level_percent": {"O 2p": 82, "Cu 3d": 12, "Co 3d": 1, "Ba 5d": 1, "Sr 4d": 1, "the rest": 3}, "states_at_the_fermi_level_per_eV_per_atom_of_its_element": {"Ba 5d": 0.029, "Sr 4d": 0.028, "Cu 3d": 0.36, "Co 3d": 0.31, "O 2p": 0.71}}, "structure": {"cell": {"a": 19.106, "b": 10.988, "c": 10.998, "beta": 125.11}, "sites": [["Ba", "2a", 0, 0, 0], ["Ba", "2a", 0.2503, 0, 0.7468], ["Ba", "2a", 0.5032, 0, 0.5003], ["Ba", "2a", 0.751, 0, 0.2459], ["Ba", "4b", 0.0035, 0.2508, 0.2511], ["Ba", "4b", 0.4998, 0.2489, 0.749], ["Sr", "2a", 0.0019, 0, 0.4959], ["Sr", "2a", 0.2499, 0, 0.2498], ["Sr", "2a", 0.5032, 0, 0.001], ["Sr", "2a", 0.7515, 0, 0.7535], ["Sr", "4b", 0.2497, 0.2536, 0.9972], ["Sr", "4b", 0.2509, 0.2462, 0.5008], ["Cu", "2a", 0.1267, 0, 0.3745], ["Cu", "2a", 0.1284, 0, 0.8763], ["Cu", "2a", 0.3761, 0, 0.6239], ["Cu", "2a", 0.6263, 0, 0.8743], ["Cu", "2a", 0.6293, 0, 0.3774], ["Cu", "2a", 0.8762, 0, 0.1248], ["Cu", "4b", 0.127, 0.2496, 0.6258], ["Cu", "4b", 0.1275, 0.2497, 0.1253], ["Cu", "4b", 0.3757, 0.2498, 0.8743], ["Cu", "4b", 0.3757, 0.2508, 0.3744], ["Co", "2a", 0.3681, 0, 0.1157], ["Co", "2a", 0.8721, 0, 0.6159], ["O", "2a", 0.0016, 0, 0.255], ["O", "2a", 0.2515, 0, 0.4949], ["O", "2a", 0.2529, 0, 0.0001], ["O", "2a", 0.5006, 0, 0.7532], ["O", "2a", 0.5124, 0, 0.2531], ["O", "2a", 0.7514, 0, 0.9958], ["O", "2a", 0.7565, 0, 0.5103], ["O", "2a", 0.9842, 0, 0.7331], ["O", "4b", 0.0026, 0.256, 0.0013], ["O", "4b", 0.122, 0.1214, 0.7468], ["O", "4b", 0.1277, 0.1252, 0.5008], ["O", "4b", 0.1275, 0.3742, 0.9998], ["O", "4b", 0.1292, 0.1227, 0.9992], ["O", "4b", 0.1308, 0.3741, 0.7549], ["O", "4b", 0.1326, 0.1241, 0.2541], ["O", "4b", 0.133, 0.3718, 0.2564], ["O", "4b", 0.134, 0.3737, 0.5096], ["O", "4b", 0.2506, 0.2503, 0.7559], ["O", "4b", 0.2532, 0.2418, 0.2436], ["O", "4b", 0.3691, 0.3739, 0.7466], ["O", "4b", 0.3701, 0.1251, 0.4897], ["O", "4b", 0.3712, 0.3732, 0.997], ["O", "4b", 0.3709, 0.3767, 0.5002], ["O", "4b", 0.3742, 0.1252, 0.7465], ["O", "4b", 0.3759, 0.1169, 0.2365], ["O", "4b", 0.3758, 0.3737, 0.2502], ["O", "4b", 0.3786, 0.1172, 0.0041], ["O", "4b", 0.4991, 0.2553, 0.4973]], "relaxed_in": "r²SCAN", "starting_structure": "a calculated one from the Materials Project"}, "ground_state": {"method": "r²SCAN", "program": "our DFT code", "energy_above_hull_meV_per_atom": 162, "magnetic_order": "ferrimagnetic"}, "notes_on_the_results": {"notes": ["Within 1.5 eV of the Fermi level the density of states, per eV and atom and averaged over about 0.1 eV, is highest (1.87) at −1.00 eV. It stays above half of that from −1.63 to −0.23 eV, which reaches beyond those 1.5 eV. Within 1.5 eV of the Fermi level it is lowest (0.18) at +1.35 eV.", "The remaining notes are on the crystal's structure and ground state.", "The crystal's relaxation began in space group Cm with 40 atoms in the primitive cell, and didn't keep that symmetry.", "Against the structure on which the magnetic orders were first compared, the lowest one's relaxation shifts atoms by up to 0.25 Å."]}, "run_times": {"this_property": ["Our DFT code, r²SCAN single point with density of states, 2 runs (80 atoms, 100 k-points, 648-point k-mesh for the density of states, spin-polarised): 1.8 to 4.2 h each on 16 vCPUs.", "Of these, the runs added for the analysis of the shells (methods run: r²SCAN) used 67 vCPU-hours.", "Of these, the runs added for the analysis of the Fermi level (methods run: r²SCAN) used 29 vCPU-hours.", "A calculation may also rest on runs that weren't added for it."]}}